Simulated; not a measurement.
{"material": "Al(001) on MgO(001) (rock salt structure)", "family": "metal films on oxides and halides", "design": {"metal": "Al(001)", "substrate": "MgO(001)"}, "interface": "Al(001) on MgO(001) (rock salt structure)", "metal_structure": "fcc", "model": "A clean film on a clean face, at 0 K. It is strained to a common cell with at least six of its atoms to a layer, and never to a smaller one or a multiple of that, even where the two lattices match, so it usually meets the face at many different sites. The work of adhesion is the work to part them, or twice the metal's surface energy if that is less. The contact angle follows from it by the Young–Dupré equation.", "method": "r²SCAN+rVV10 with PAW at 450 eV, in the DFT code. The learned potential PET-MAD searched for the face's reconstruction and the film's placing, and DFT relaxed the lowest that it found, with the ceramic's lower half held and the film's outer layers rigid. There is no dipole correction. Each material's crystal and surface energy, and an insulator's band edges, were calculated once beforehand, and aren't among this design's timed runs.", "check_against_measurements": {"summary": "The work of adhesion was compared with published wetting, mostly read at second hand (Harding 1970, Ogino 1973, Li 1992, Gladkikh 2015, and others). Nearly all is of liquid drops, whose works were divided by 0.78, the median ratio of the liquids' measured tensions to the calculated surface energies. On 46 pairs, changes were 0.73 J/m² off, against 0.84 for predicting none, but changes of substrate alone were no better than predicting none, and Fe, Co and Ni on silica came out about 1 J/m² too low. So the least change is supported only for a change of metal. A single contact angle, fitted to all pairs, does better, at 0.60. Pairs that reacted in the laboratory were left out, though some are allowed here, such as Ti on MgO. The angle was not scored, and the height and the barrier are unchecked. Three pairs that were found later, on Y₂O₃ and BaTiO₃, were missed by 0.4 to 0.6 J/m², and leave those figures nearly as they are. Only 16 of the listed crystals were compared, so the rest are unchecked, as are films of Sb, Bi and compounds.", "properties": {"work of adhesion": {"bar": "missed, with an error in a change of 0.73 J/m² where at most 0.45 was allowed, and 73% of signs right where 80% were needed", "least_change_taken_as_resolved": "0.8 J/m²"}}, "failed": {"a work of adhesion's change between two substrates": "an error in a change of 0.68 J/m², against a bar of 0.45 and 0.60 for predicting no change"}}, "work_of_adhesion_J_per_m2": 0.52, "work_to_part_J_per_m2": 0.52, "work_to_part_before_sides_relax_J_per_m2": 0.84, "work_to_part_by_PET_MAD_J_per_m2": 0.26, "contact_angle_degrees": 124, "metal_surface_energy_J_per_m2": 1.2, "ceramic_surface_energy_mean_of_both_faces_J_per_m2": 1.26, "first_layer_above_highest_ceramic_atom_angstrom": 2.71, "first_layer_to_nearest_ceramic_atom": {"Al–O": {"least_angstrom": 1.84, "mean_angstrom": 3.38}, "Al–Mg": {"least_angstrom": 3.15, "mean_angstrom": 3.41}}, "area_angstrom2": 79.2, "film_principal_strains": [-0.0024, -0.0024], "angle_as_laid_between_film_shortest_in_plane_bond_and_face_shortest_repeat_degrees": 18.4, "k_mesh": [3, 3, 1], "electron_barrier_with_HSE06_edges_eV": 3.59, "ceramic_HSE06_gap_on_its_mesh_eV": 6.61, "barrier_range_over_the_middle_atoms_eV": 0.5, "barrier_definition": "The bulk's HSE06 conduction edge, lined up on the electrostatic potential at the slab's middle atoms, less the slab's r²SCAN+rVV10 Fermi level. The range is the span of those atoms' line-ups. That span is between single sites of a thin, relaxed slab, and isn't the mean's error. In 101 test designs the innermost atoms alone moved the mean by at most about 0.25 eV.", "bulk_HSE06_and_r2SCAN_edges_seconds_on_16_CPUs": 3, "structure_relaxed_by_PET_MAD": {"cell_angstrom": [[8.899, 0.0, 0.0], [0.0, 8.899, 0.0], [0.0, 0.0, 26.689]], "elements": ["O", "O", "O", "O", "O", "O", "O", "O", "O", "Mg", "Mg", "Mg", "Mg", "Mg", "Mg", "Mg", "Mg", "Mg", "O", "O", "O", "O", "O", "O", "O", "O", "O", "Mg", "Mg", "Mg", "Mg", "Mg", "Mg", "Mg", "Mg", "Mg", "O", "O", "O", "O", "O", "O", "O", "O", "O", "Mg", "Mg", "Mg", "Mg", "Mg", "Mg", "Mg", "Mg", "Mg", "O", "O", "O", "O", "O", "O", "O", "O", "O", "Mg", "Mg", "Mg", "Mg", "Mg", "Mg", "Mg", "Mg", "Mg", "Al", "Al", "Al", "Al", "Al", "Al", "Al", "Al", "Al", "Al", "Al", "Al", "Al", "Al", "Al", "Al", "Al", "Al", "Al", "Al", "Al", "Al", "Al", "Al", "Al", "Al", "Al", "Al", "Al", "Al", "Al", "Al", "Al", "Al", "Al", "Al", "Al", "Al", "Al", "Al"], "positions_angstrom": [[1.483, 1.483, 5.5], [1.483, 4.45, 5.5], [1.483, 7.416, 5.5], [4.45, 1.483, 5.5], [4.45, 4.45, 5.5], [4.45, 7.416, 5.5], [7.416, 1.483, 5.5], [7.416, 4.45, 5.5], [7.416, 7.416, 5.5], [0.0, 8.899, 5.54], [0.0, 2.966, 5.54], [0.0, 5.933, 5.54], [2.966, 8.899, 5.54], [2.966, 2.966, 5.54], [2.966, 5.933, 5.54], [5.933, 8.899, 5.54], [5.933, 2.966, 5.54], [5.933, 5.933, 5.54], [0.0, 0.0, 7.622], [0.0, 2.966, 7.622], [0.0, 5.933, 7.622], [2.966, 0.0, 7.622], [2.966, 2.966, 7.622], [2.966, 5.933, 7.622], [5.933, 0.0, 7.622], [5.933, 2.966, 7.622], [5.933, 5.933, 7.622], [1.483, 1.483, 7.622], [1.483, 4.45, 7.622], [1.483, 7.416, 7.622], [4.45, 1.483, 7.622], [4.45, 4.45, 7.622], [4.45, 7.416, 7.622], [7.416, 1.483, 7.622], [7.416, 4.45, 7.622], [7.416, 7.416, 7.622], [1.485, 1.483, 9.714], [1.509, 4.473, 9.751], [1.508, 7.393, 9.75], [4.451, 1.485, 9.714], [4.428, 4.474, 9.751], [4.427, 7.394, 9.751], [7.418, 1.484, 9.703], [7.419, 4.45, 9.713], [7.417, 7.417, 9.714], [-0.005, 0.005, 9.728], [-0.004, 2.961, 9.728], [-0.0, 5.933, 9.74], [2.967, 0.003, 9.74], [2.968, 2.965, 9.74], [2.968, 5.934, 9.661], [5.938, 0.007, 9.727], [5.94, 2.963, 9.728], [5.936, 5.934, 9.74], [8.891, 0.008, 11.801], [8.895, 2.957, 11.801], [8.912, 5.933, 11.816], [2.968, -0.008, 11.817], [2.97, 2.976, 11.816], [2.974, 5.935, 12.294], [5.943, 0.012, 11.8], [5.946, 2.96, 11.8], [5.928, 5.935, 11.816], [1.483, 1.48, 11.856], [1.432, 4.389, 11.891], [1.424, 7.472, 11.89], [4.454, 1.489, 11.855], [4.514, 4.396, 11.888], [4.508, 7.479, 11.888], [7.417, 1.484, 11.852], [7.423, 4.448, 11.856], [7.414, 7.42, 11.854], [11.885, 5.941, 14.165], [9.33, 5.077, 15.084], [6.632, 4.208, 15.142], [12.798, 3.405, 15.09], [11.028, 8.526, 15.081], [8.281, 7.73, 15.134], [5.552, 6.853, 15.09], [10.147, 2.34, 15.135], [7.458, 10.416, 15.176], [13.672, 9.596, 15.139], [13.686, 5.108, 17.142], [11.046, 4.199, 17.133], [8.382, 3.301, 17.156], [5.682, 2.441, 17.157], [12.773, 7.751, 17.142], [10.137, 6.834, 17.133], [7.462, 5.971, 17.146], [11.91, 10.425, 17.145], [9.244, 9.5, 17.154], [6.542, 8.638, 17.155], [11.915, 5.978, 19.195], [9.245, 5.088, 19.195], [6.575, 4.198, 19.195], [12.805, 3.308, 19.195], [11.025, 8.648, 19.195], [8.355, 7.758, 19.195], [5.685, 6.868, 19.195], [10.135, 2.418, 19.195], [7.465, 10.428, 19.195], [13.695, 9.538, 19.195], [13.695, 5.088, 21.189], [11.025, 4.198, 21.189], [8.355, 3.308, 21.189], [5.685, 2.418, 21.189], [12.805, 7.758, 21.189], [10.135, 6.868, 21.189], [7.465, 5.978, 21.189], [11.915, 10.428, 21.189], [9.245, 9.538, 21.189], [6.575, 8.648, 21.189]]}, "structure_relaxed_by_DFT": {"cell_angstrom": [[8.899, 0.0, 0.0], [0.0, 8.899, 0.0], [0.0, 0.0, 26.689]], "elements": ["O", "O", "O", "O", "O", "O", "O", "O", "O", "Mg", "Mg", "Mg", "Mg", "Mg", "Mg", "Mg", "Mg", "Mg", "O", "O", "O", "O", "O", "O", "O", "O", "O", "Mg", "Mg", "Mg", "Mg", "Mg", "Mg", "Mg", "Mg", "Mg", "O", "O", "O", "O", "O", "O", "O", "O", "O", "Mg", "Mg", "Mg", "Mg", "Mg", "Mg", "Mg", "Mg", "Mg", "O", "O", "O", "O", "O", "O", "O", "O", "O", "Mg", "Mg", "Mg", "Mg", "Mg", "Mg", "Mg", "Mg", "Mg", "Al", "Al", "Al", "Al", "Al", "Al", "Al", "Al", "Al", "Al", "Al", "Al", "Al", "Al", "Al", "Al", "Al", "Al", "Al", "Al", "Al", "Al", "Al", "Al", "Al", "Al", "Al", "Al", "Al", "Al", "Al", "Al", "Al", "Al", "Al", "Al", "Al", "Al", "Al", "Al"], "positions_angstrom": [[1.483, 1.483, 5.5], [1.483, 4.45, 5.5], [1.483, 7.416, 5.5], [4.45, 1.483, 5.5], [4.45, 4.45, 5.5], [4.45, 7.416, 5.5], [7.416, 1.483, 5.5], [7.416, 4.45, 5.5], [7.416, 7.416, 5.5], [0.0, 8.899, 5.54], [0.0, 2.966, 5.54], [0.0, 5.933, 5.54], [2.966, 8.899, 5.54], [2.966, 2.966, 5.54], [2.966, 5.933, 5.54], [5.933, 8.899, 5.54], [5.933, 2.966, 5.54], [5.933, 5.933, 5.54], [0.0, 0.0, 7.622], [0.0, 2.966, 7.622], [0.0, 5.933, 7.622], [2.966, 0.0, 7.622], [2.966, 2.966, 7.622], [2.966, 5.933, 7.622], [5.933, 0.0, 7.622], [5.933, 2.966, 7.622], [5.933, 5.933, 7.622], [1.483, 1.483, 7.622], [1.483, 4.45, 7.622], [1.483, 7.416, 7.622], [4.45, 1.483, 7.622], [4.45, 4.45, 7.622], [4.45, 7.416, 7.622], [7.416, 1.483, 7.622], [7.416, 4.45, 7.622], [7.416, 7.416, 7.622], [1.485, 1.482, 9.715], [1.51, 4.474, 9.75], [1.508, 7.39, 9.75], [4.448, 1.484, 9.715], [4.426, 4.476, 9.75], [4.424, 7.393, 9.75], [7.416, 1.483, 9.705], [7.418, 4.451, 9.715], [7.416, 7.415, 9.715], [-0.007, 0.005, 9.723], [-0.005, 2.959, 9.723], [-0.003, 5.932, 9.734], [2.965, 0.004, 9.734], [2.968, 2.964, 9.734], [2.967, 5.933, 9.646], [5.938, 0.008, 9.723], [5.941, 2.961, 9.723], [5.937, 5.934, 9.734], [8.888, 0.005, 11.803], [8.895, 2.955, 11.802], [8.914, 5.93, 11.818], [2.963, -0.012, 11.818], [2.97, 2.981, 11.817], [2.972, 5.937, 12.309], [5.938, 0.012, 11.802], [5.945, 2.962, 11.801], [5.922, 5.937, 11.817], [1.479, 1.479, 11.828], [1.43, 4.387, 11.856], [1.42, 7.472, 11.855], [4.453, 1.49, 11.828], [4.515, 4.395, 11.854], [4.506, 7.481, 11.853], [7.416, 1.484, 11.827], [7.422, 4.446, 11.828], [7.412, 7.419, 11.828], [11.884, 5.943, 14.146], [9.311, 5.104, 15.091], [6.602, 4.196, 15.141], [12.775, 3.381, 15.096], [11.05, 8.551, 15.082], [8.308, 7.747, 15.131], [5.582, 6.83, 15.087], [10.135, 2.372, 15.136], [7.459, 10.423, 15.175], [13.686, 9.566, 15.136], [13.675, 5.105, 17.125], [11.041, 4.205, 17.12], [8.371, 3.306, 17.143], [5.674, 2.432, 17.143], [12.774, 7.74, 17.123], [10.141, 6.838, 17.119], [7.459, 5.972, 17.142], [11.908, 10.421, 17.142], [9.245, 9.508, 17.14], [6.547, 8.634, 17.141], [11.91, 5.973, 19.14], [9.24, 5.083, 19.14], [6.57, 4.193, 19.14], [12.8, 3.303, 19.14], [11.02, 8.643, 19.14], [8.35, 7.753, 19.14], [5.68, 6.863, 19.14], [10.13, 2.413, 19.14], [7.46, 10.422, 19.14], [13.69, 9.532, 19.14], [13.69, 5.083, 21.134], [11.02, 4.193, 21.134], [8.35, 3.303, 21.134], [5.681, 2.413, 21.134], [12.8, 7.753, 21.134], [10.13, 6.863, 21.134], [7.46, 5.973, 21.134], [11.91, 10.422, 21.134], [9.24, 9.532, 21.134], [6.57, 8.643, 21.134]]}, "notes_on_the_results": {"warnings": ["The ceramic's highest atom, from which the height is taken, is one O that stands 0.46 Å higher than the top of the bare face. It needn't have risen alone."]}, "run_times": ["search of a film's placings with PET-MAD (112 atoms): 70 s on 16 vCPUs (Intel Xeon).", "r²SCAN+rVV10 relaxation of a slab, 5 runs (40 to 112 atoms): 26 to 243 s each on 16 vCPUs (AMD EPYC).", "r²SCAN+rVV10 levels of a slab (112 atoms): 55 s on 16 vCPUs (Intel Xeon)."]}